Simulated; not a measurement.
{"formula": "Ca2(O2)Cl2", "space_group": "C2/m", "property": "band gap", "method": {"name": "HSE06, without phonons or spin–orbit coupling, but for the values that name the coupling", "program": "dft", "known_error": "In our tests on crystals other than halides to which it gave 4 to 6 eV, HSE06 missed 14 measured band gaps by 0.4 eV on average, nearly always too narrow, and 28 edges of absorption by as much, either way."}, "notes": ["HSE06's band edges were sought on its k-mesh, at points where the ground state's bands lie at or near their edges, and where its own levels pointed to a narrower gap. So a place that symmetry doesn't fix is usually taken from those bands, and is only rough.", "Coordinates of k are in the reciprocal axes of the conventional cell."], "caution": "The crystal's structure or ground state is in some doubt; see the notes after the results.", "values": {"band_gap_eV": 5.03, "gap_type": "indirect", "valence_top_at": "zone-boundary point k = (1, 0, 0)", "conduction_bottom_at": "near k = (0, 0.52, 0)", "least_direct_gap_eV": 5.26, "least_direct_gap_at": "near k = (0, 0.52, 0.5)", "band_gap_with_spin_orbit_eV": 5.03}, "structure": {"cell": {"a": 6.17, "b": 4.381, "c": 8.547, "beta": 93.36}, "sites": [["Ca", "4i", 0.2032, 0, 0.8323], ["O", "4g", 0, 0.3297, 0], ["Cl", "4i", 0.196, 0, 0.3327]], "relaxed_in": "r²SCAN+rVV10", "starting_structure": "a calculated one from the Alexandria database"}, "ground_state": {"method": "r²SCAN+rVV10", "program": "dft", "energy_above_hull_meV_per_atom": 41, "band_gap_eV": 3.44, "magnetic_order": "none"}, "notes_on_the_results": {"notes": ["Spin–orbit coupling doesn't change the gap in r²SCAN on this structure, and so is taken not to change HSE06's.", "The remaining notes are on the crystal's structure and ground state.", "Learned potentials relaxed some other structures of this formula and put them higher, and DFT didn't calculate them, so one may still be lower."]}, "run_times": {"this_property": ["HSE06 single point with band energies (6 atoms, 50 k-points, bands at 7 k-points): 5 s on 16 vCPUs (AMD EPYC).", "r²SCAN single point, 2 runs (6 atoms): 11 s (96 k-points) and 13 s (336 k-points) on 4 vCPUs (Intel Xeon).", "r²SCAN single point with band energies, 3 runs (6 atoms, 96 k-points): from 8 s (bands at 15 k-points) to 24 s (bands at 165 k-points) on 4 vCPUs (Intel Xeon), summing to 46 s.", "r²SCAN+SOC single point with band energies (6 atoms, 96 k-points, with a search for the band edges over many further k-points): 6 s on 16 vCPUs (AMD EPYC).", "Together these used 7.6 vCPU-minutes.", "Of these, the runs added for a study of the band edges with spin–orbit coupling (methods run: r²SCAN, r²SCAN+SOC) used 6.3 vCPU-minutes.", "A calculation may also rest on runs that weren't added for it."]}}